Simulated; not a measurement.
{"formula": "BiSbOS2", "space_group": "P4/nmm", "property": "phonon spectrum", "method": {"name": "harmonic phonons by finite displacements in r²SCAN+rVV10", "program": "Our DFT code for the forces and phonopy 4.13 for the interpolation, with our own scripts for the force constants and sums", "known_error": "In our tests of r²SCAN, 11 of 136 crystals with a measured structure had an imaginary mode, and in 7 crystals whose lowest mode was at 20i to 73i cm⁻¹, VASP's lay within 9 cm⁻¹ of it."}, "notes": ["The force constants are from frozen waves at 6 distinct wavevectors, on a superlattice that is at least 7 Å across.", "The LO–TO splitting is from Born charges and ε∞ found by perturbation theory in our DFT code with r²SCAN.", "The optical frequencies at Γ are without the shift of the longitudinal modes.", "The zone's boundary is listed only where a wave doubles the cell.", "The dispersion's lines are in the reciprocal axes of the conventional cell, and run from Γ up to the wave that doubles the primitive cell. A point with * is interpolated, which is least sure for the lowest branches, and can make a real mode imaginary. At ζ = 0 the longitudinal modes have their shift for that direction. On a superlattice under 10 Å across, a low mode with * can be off by half or more, as one was in our test of HfVGe.", "A negative frequency is an imaginary one.", "The vibrations are calculated without spin–orbit coupling, which can shift them with such heavy atoms.", "The remaining notes are on the crystal's structure and ground state.", "The ground state's two gaps alone don't show whether spin–orbit coupling has inverted the bands.", "Without spin–orbit coupling, the gap in r²SCAN+rVV10 of a compound of Pb, Bi or Po can be far wider than the real one, as it is in PbTe and Bi₂Te₃.", "With spin–orbit coupling a gap in r²SCAN+rVV10 is usually too narrow, unless the bands are inverted, so it needn't be nearer the real one than the gap without."], "caution": "Some of these results are doubtful; see the notes after them.", "values": {"has_imaginary_modes": true, "most_imaginary_frequency_cm-1": -156, "most_imaginary_at": "Z", "highest_frequency_cm-1": 527, "optical_frequencies_at_gamma_cm-1": [-156, -156, -151, -151, 37, 37, 40, 40, 67, 67, 71, 81, 145, 150, 150, 152, 160, 160, 161, 270, 270, 316, 380, 384, 438, 438, 495], "highest_longitudinal_frequency_at_gamma_cm-1": 526, "frequencies_at_zone_boundary_cm-1": {"Z": [-156, -156, -151, -151, 14, 14, 33, 33, 33, 42, 42, 62, 67, 67, 92, 150, 151, 151, 155, 160, 160, 175, 270, 270, 380, 382, 386, 438, 438, 527], "M": [-126, -126, -120, -120, 75, 75, 86, 86, 88, 88, 101, 101, 107, 107, 133, 133, 150, 150, 184, 184, 198, 198, 242, 242, 321, 321, 338, 338, 484, 484], "A": [-126, -126, -120, -120, 75, 75, 86, 86, 89, 89, 101, 101, 107, 107, 132, 132, 150, 150, 184, 184, 198, 198, 242, 242, 321, 321, 338, 338, 484, 484], "X": [63, 63, 67, 67, 73, 73, 92, 92, 118, 118, 145, 145, 155, 155, 173, 173, 197, 197, 227, 227, 239, 239, 333, 333, 369, 369, 377, 377, 415, 415], "R": [63, 63, 67, 67, 73, 73, 92, 92, 118, 118, 146, 146, 155, 155, 173, 173, 197, 197, 227, 227, 239, 239, 333, 333, 369, 369, 377, 377, 415, 415]}, "dispersion_cm-1": {"(ζ, 0, 0)": {"ζ = 0": [-156, -156, -151, 0, 0, 0, 17, 37, 40, 40, 67, 67, 71, 81, 96, 145, 151, 152, 160, 160, 161, 190, 270, 297, 316, 380, 384, 438, 438, 495], "ζ = 1/4*": [-50, -45, 45, 46, 49, 66, 68, 83, 107, 109, 112, 114, 122, 129, 138, 138, 163, 169, 183, 190, 208, 238, 304, 308, 329, 370, 383, 387, 423, 433], "ζ = 1/2": [63, 63, 67, 67, 73, 73, 92, 92, 118, 118, 145, 145, 155, 155, 173, 173, 197, 197, 227, 227, 239, 239, 333, 333, 369, 369, 377, 377, 415, 415]}, "(ζ, ζ, 0)": {"ζ = 0": [-156, -156, -151, 0, 0, 0, 17, 37, 40, 40, 67, 67, 71, 81, 96, 145, 151, 152, 160, 160, 161, 190, 270, 297, 316, 380, 384, 438, 438, 495], "ζ = 1/4*": [-63, -60, 34, 56, 69, 71, 82, 83, 92, 100, 119, 120, 124, 131, 136, 138, 182, 184, 188, 191, 226, 242, 264, 306, 333, 353, 362, 375, 422, 466], "ζ = 1/2": [-126, -126, -120, -120, 75, 75, 86, 86, 88, 88, 101, 101, 107, 107, 133, 133, 150, 150, 184, 184, 198, 198, 242, 242, 321, 321, 338, 338, 484, 484]}, "(0, 0, ζ)": {"ζ = 0": [-156, -156, -151, -151, 0, 0, 0, 37, 37, 40, 40, 67, 67, 81, 84, 145, 151, 151, 160, 160, 161, 174, 270, 270, 380, 384, 384, 438, 438, 526], "ζ = 1/4*": [-156, -156, -151, -151, 9, 9, 21, 35, 35, 41, 41, 67, 67, 70, 90, 147, 151, 151, 159, 160, 160, 174, 270, 270, 380, 382, 386, 438, 438, 527], "ζ = 7/24*": [-156, -156, -151, -151, 10, 10, 24, 34, 34, 41, 41, 67, 67, 68, 91, 148, 151, 151, 158, 160, 160, 175, 270, 270, 380, 382, 386, 438, 438, 527], "ζ = 1/2": [-156, -156, -151, -151, 14, 14, 33, 33, 33, 42, 42, 62, 67, 67, 92, 150, 151, 151, 155, 160, 160, 175, 270, 270, 380, 382, 386, 438, 438, 527]}}, "density_of_states": {"bin_width_cm-1": 40, "percent_of_modes": [2, 14, 16, 15, 15, 5, 3, 4, 9, 6, 3, 3, 0], "percent_imaginary": 6.0}, "mean_frequency_cm-1": null, "zero_point_energy_meV_per_atom": null, "vibrational_entropy_J_per_K_mol_atoms": null, "isochoric_heat_capacity_J_per_K_mol_atoms": null}, "structure": {"origin_choice": 2, "cell": {"a": 3.894, "c": 13.697}, "sites": [["Bi", "2c", 0.25, 0.25, 0.0927], ["Sb", "2c", 0.25, 0.25, 0.6332], ["O", "2a", 0.75, 0.25, 0], ["S", "2c", 0.25, 0.25, 0.3842], ["S", "2c", 0.25, 0.25, 0.8083]], "relaxed_in": "r²SCAN+rVV10", "starting_structure": "a calculated one from the Alexandria database"}, "ground_state": {"method": "r²SCAN+rVV10", "program": "our DFT code", "energy_above_hull_meV_per_atom": 29, "magnetic_order": "none"}, "notes_on_the_results": {"notes": ["There are imaginary modes at 4 of the 6 wavevectors that were calculated. The lowest calculated mode is 156i cm⁻¹ at Z. It has 77% of its kinetic energy on S and 23% on Sb, and moves the atoms mostly perpendicular to c. S moves furthest. So the crystal would distort at 0 K, unless zero-point motion prevents it. Heat can make such a structure stable, which harmonic phonons can't show.", "The sums over the modes don't count as values, since they need every mode to be real. With every imaginary mode, which is 6.0% of all, taken as a real one of the same size, the sums over the zone give a mean frequency of 187 cm⁻¹, a zero-point energy of 34.7 meV per atom, and at 298 K an entropy of 34.4 and a heat capacity of 22.8 J/(K·mol of atoms)."]}, "run_times": {"this_property": ["Our DFT code, r²SCAN+rVV10 single point (10 atoms, 256 k-points): 16 s on 4 vCPUs (AMD EPYC).", "Our DFT code, r²SCAN+rVV10 single point, 33 runs: from 11 s (10 atoms, 256 k-points) to 39 s (20 atoms, 128 k-points) on 16 vCPUs, summing to 11 min.", "Our DFT code, r²SCAN DFPT permittivity and Born charges with their ground state (10 atoms, 196 k-points, 2,883-point k-mesh for the density and further k-points of its own for the field's response): 55 s on 16 vCPUs (AMD EPYC).", "phonopy, phonon spectrum and thermal properties from given force constants (10 atoms): 2 s on 4 vCPUs (AMD EPYC).", "phonopy, phonon density of states from given force constants (10 atoms): 2 s on 4 vCPUs (AMD EPYC).", "phonopy, phonon dispersion from given force constants (10 atoms): 2 s on 4 vCPUs (AMD EPYC).", "Together these used 3.3 vCPU-hours."]}}